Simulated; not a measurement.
{"material": "amorphous SiO₂/largely crystalline HfO₂ with an oxide layer of 75% Al and 25% Ge", "family": "dipole layers between amorphous silica and largely crystalline hafnia", "design": {"dopant": "Ge", "codopant": "Al", "share": 75}, "added_cations_1e14_per_cm2": {"Al": 5.44, "Ge": 1.81}, "method": "Learned potentials made this structure. NEP89 quenched the two films, and PET-MAD relaxed them, and then, with every mass set to 25 u, melted the middle of the stack at 5000 K, held it at 3200 K for 4.5 ps, cooled it to 1400 K in 9 ps and then to 100 K, and relaxed it. r²SCAN at 500 eV (PAW, Γ point, dipole correction) then relaxed it for up to 12 steps, towards 0.12 eV/Å. Atoms tagged 0 stayed where the potentials put them, and those tagged 2 moved as one body. The undoped stacks' and crystalline oxides' values were calculated beforehand in the DFT code, with the same PAW files. A threshold shift is the vacuum step of a blank, which is the same stack with a layer of HfO₂, less this stack's.", "check_against_measurements": "This method missed its check: for six elements, differences between mean shifts were 0.32 V off, where 0.25 was allowed and predicting no change gives 0.44. That supports a large change's direction, and not its size. The other quantities are unchecked. Measured with Al alone, in other stacks: +40 mV for each 10¹⁴/cm² (Suarez-Segovia et al., IEEE Electron Device Letters), and +0.12 V for 0.56 nm of its oxide (Zheng et al., IEEE Transactions on Electron Devices, 2022). No measured shift was compared for Ge.", "limits": "There is no silicon channel, gate metal or fixed charge, and the layer was put at the interface by hand. The potentials have no explicit long-range electrostatics. PET-MAD's energies favour large dipoles more than r²SCAN's do, so it probably exaggerates differences between layers. The slab's free faces can set its gap. The melt's height is fixed by an assumed volume for each oxide, which the added thickness mostly repeats.", "note": "This is one small glass. Its step scatters from glass to glass by 0.6 to 1.2 V, depending on the layer, so only the mean of many is a prediction. A state's shares are as the DFT code divides it among the atoms, and another division would give other shares.", "zero_of_the_shifts": "The blank only adds HfO₂ to HfO₂, which should shift nothing, yet its vacuum step lies 0.26 ± 0.05 V from that of the stack with no layer, for an unknown cause. So the zero of these shifts is unsure by about that much, and those from the blank were mostly more negative than the measured ones.", "threshold_shift_of_all_cells_V": {"mean": 0.224, "standard_error": 0.083, "cells": 125, "mean_from_the_stack_with_no_layer": 0.476}, "r2SCAN": {"vacuum_step_hafnia_less_silica_eV": -0.725, "slab_gap_eV": 4.439, "highest_filled_state_shares": {"Si": 0.02, "O": 0.95, "Hf": 0.03, "Ge": 0.0, "Al": 0.0}, "lowest_empty_state_shares": {"Si": 0.01, "O": 0.4, "Hf": 0.58, "Ge": 0.0, "Al": 0.0}, "threshold_shift_V": -1.141, "largest_force_left_eV_per_angstrom": 0.099, "dopants": {"Al": {"effective_coordination_number": 4.06, "oxygen_bond_angstrom": 1.784, "share_of_its_oxygens_on_Si": 0.37, "share_of_its_oxygens_on_Hf": 0.58}, "Ge": {"effective_coordination_number": 3.97, "oxygen_bond_angstrom": 1.76, "share_of_its_oxygens_on_Si": 0.38, "share_of_its_oxygens_on_Hf": 0.38}}, "Si_O_Si_bridges": 42, "oxygens_on_one_Si": 11, "O_O_bonds": 0}, "structure_from_the_learned_potentials": {"cell_angstrom": [10.5, 10.5, 29.0], "elements": "Si O O O O Si O Si O O O O O O O O Si O O O O Si Si O Si Si Si Si O O O O O O O O O Si O O O Si Si O O O Si O Si Si Si Si O O Si O O O O O O O Si Si O O Si Si O Si O O O O O O O Hf O O O O O O Hf Hf Hf Hf Hf Hf Hf O O Hf Hf Hf Hf Hf Hf Hf Hf Hf Hf O O O O O Hf O O O Hf O O Hf O O O O O O O O O O O O O Hf O O Hf O O O O O Hf O O O O O Ge Al O O Ge O O O Al O O Al O Al O O O O Al O Al", "tags": "000001100110010111111111100010001000000110111110011101001001010011111110221112121112121112222121111112212212211121221112221222122211222211122112111111111111111111111", "positions_angstrom": [[9.438, 1.567, 7.572], [3.667, 6.087, 7.732], [10.252, 8.343, 5.952], [7.912, 2.169, 7.725], [0.241, 3.894, 8.853], [3.134, 8.724, 12.808], [8.091, 1.196, 13.737], [0.986, 3.529, 7.48], [6.335, 0.138, 7.487], [6.67, 5.587, 11.808], [6.667, 0.286, 11.706], [3.45, 8.221, 9.255], [4.907, 9.695, 5.595], [1.119, 2.061, 11.133], [9.073, 8.654, 8.451], [2.757, 3.704, 12.429], [1.109, 7.078, 11.338], [7.796, 2.337, 11.291], [1.313, 5.925, 10.199], [6.137, 9.374, 13.988], [4.139, 9.924, 12.26], [6.448, 6.885, 10.924], [8.319, 1.058, 12.16], [2.479, 7.834, 11.639], [10.439, 5.135, 9.799], [6.342, 1.71, 7.842], [2.511, 9.424, 8.665], [1.383, 8.343, 6.155], [1.647, 1.562, 13.612], [2.467, 2.821, 7.602], [5.47, 8.047, 7.535], [5.261, 2.635, 7.026], [8.858, 5.528, 13.555], [9.355, 0.16, 6.792], [1.267, 4.969, 6.806], [10.402, 2.577, 6.716], [9.43, 6.233, 9.192], [3.481, 10.419, 6.007], [10.253, 1.352, 8.966], [1.614, 10.268, 9.813], [5.473, 6.542, 9.659], [2.72, 5.62, 6.485], [7.513, 2.235, 14.996], [9.694, 4.648, 11.146], [5.913, 1.855, 9.46], [5.779, 8.124, 11.744], [1.485, 2.765, 12.578], [7.583, 8.795, 6.206], [6.082, 9.27, 6.671], [6.222, 1.975, 11.037], [5.715, 9.576, 12.421], [9.196, 7.71, 9.736], [2.229, 6.995, 5.721], [9.634, 0.424, 11.418], [9.071, 9.065, 6.863], [2.196, 9.582, 5.436], [2.026, 5.177, 15.997], [1.453, 8.596, 7.761], [3.56, 4.339, 5.819], [7.795, 7.686, 10.492], [3.37, 10.364, 7.647], [10.421, 8.064, 10.763], [4.518, 7.212, 8.544], [3.714, 2.834, 6.506], [3.86, 3.157, 14.94], [0.598, 6.305, 12.679], [1.996, 0.262, 14.46], [10.098, 5.005, 12.669], [0.252, 3.644, 13.219], [0.43, 0.839, 10.341], [5.219, 2.634, 12.055], [3.457, 1.497, 5.576], [0.353, 9.776, 21.537], [3.857, 2.002, 21.745], [10.196, 9.104, 17.64], [9.158, 0.713, 19.663], [5.545, 0.698, 19.479], [7.356, 0.529, 23.126], [5.556, 3.368, 19.884], [7.352, 9.775, 21.539], [4.616, 3.952, 17.485], [5.556, 5.961, 19.693], [2.213, 3.336, 19.573], [5.604, 6.936, 23.557], [7.35, 4.856, 19.466], [3.855, 0.528, 23.124], [9.158, 2.272, 18.028], [7.41, 10.089, 19.398], [2.269, 7.44, 18.18], [2.104, 8.367, 22.022], [9.105, 3.12, 22.041], [9.103, 4.494, 23.51], [2.106, 1.679, 23.561], [8.959, 7.38, 18.195], [5.605, 8.366, 22.021], [0.312, 10.17, 19.389], [5.839, 2.257, 18.127], [3.978, 5.068, 15.913], [5.622, 7.425, 18.195], [3.908, 4.767, 19.382], [3.941, 10.029, 19.489], [7.354, 5.786, 23.136], [3.854, 5.786, 23.135], [5.623, 8.658, 19.916], [9.104, 6.935, 23.556], [5.603, 9.74, 23.488], [7.293, 8.714, 17.907], [2.102, 4.494, 23.51], [5.605, 3.118, 22.042], [2.241, 0.593, 19.674], [7.045, 6.852, 14.313], [0.55, 1.366, 18.074], [0.354, 5.785, 23.134], [3.822, 6.204, 17.849], [3.852, 4.526, 21.556], [0.355, 0.529, 23.124], [3.726, 1.549, 17.553], [9.429, 6.249, 16.189], [3.959, 7.738, 13.801], [0.353, 4.527, 21.555], [5.604, 4.494, 23.51], [7.355, 4.528, 21.555], [1.949, 8.625, 19.788], [0.355, 2.004, 21.746], [9.107, 9.739, 23.489], [2.103, 6.935, 23.555], [3.488, 0.339, 15.03], [3.854, 7.25, 21.74], [0.353, 7.249, 21.738], [9.105, 8.365, 22.022], [2.192, 5.86, 19.703], [9.196, 3.42, 19.888], [2.106, 3.118, 22.041], [9.105, 1.678, 23.563], [7.354, 7.249, 21.738], [7.356, 2.004, 21.747], [7.128, 3.584, 14.22], [9.087, 5.965, 19.689], [0.35, 4.87, 19.491], [5.607, 1.679, 23.564], [2.105, 9.741, 23.49], [10.499, 3.991, 17.67], [9.106, 8.648, 19.868], [3.85, 9.774, 21.536], [5.541, 7.787, 14.57], [4.259, 1.67, 15.768], [0.839, 0.08, 15.575], [7.289, 6.246, 17.932], [0.305, 8.967, 15.94], [7.459, 1.038, 17.988], [5.002, 5.12, 13.962], [5.145, 7.067, 16.09], [2.181, 1.908, 18.503], [6.067, 1.772, 15.839], [0.432, 6.47, 18.1], [6.84, 5.17, 13.517], [1.679, 7.964, 16.308], [0.396, 5.364, 16.615], [3.931, 8.775, 17.973], [7.405, 3.544, 18.0], [9.574, 8.48, 14.802], [8.733, 2.277, 16.029], [8.814, 6.915, 14.706], [1.882, 9.437, 13.515], [4.285, 3.624, 13.238]]}, "structure_after_r2SCAN": {"cell_angstrom": [10.5, 10.5, 29.0], "elements": "Si O O O O Si O Si O O O O O O O O Si O O O O Si Si O Si Si Si Si O O O O O O O O O Si O O O Si Si O O O Si O Si Si Si Si O O Si O O O O O O O Si Si O O Si Si O Si O O O O O O O Hf O O O O O O Hf Hf Hf Hf Hf Hf Hf O O Hf Hf Hf Hf Hf Hf Hf Hf Hf Hf O O O O O Hf O O O Hf O O Hf O O O O O O O O O O O O O Hf O O Hf O O O O O Hf O O O O O Ge Al O O Ge O O O Al O O Al O Al O O O O Al O Al", "tags": "000001100110010111111111100010001000000110111110011101001001010011111110221112121112121112222121111112212212211121221112221222122211222211122112111111111111111111111", "positions_angstrom": [[9.438, 1.567, 7.572], [3.667, 6.087, 7.732], [10.252, 8.343, 5.952], [7.912, 2.169, 7.725], [0.241, 3.894, 8.853], [3.223, 8.66, 12.744], [8.191, 1.092, 13.631], [0.986, 3.529, 7.48], [6.335, 0.138, 7.487], [6.779, 5.514, 11.708], [6.738, 0.207, 11.624], [3.45, 8.221, 9.255], [4.907, 9.695, 5.595], [1.155, 2.054, 11.088], [9.073, 8.654, 8.451], [2.87, 3.675, 12.327], [1.171, 7.047, 11.303], [7.88, 2.246, 11.191], [1.338, 5.913, 10.144], [6.209, 9.342, 13.939], [4.216, 9.859, 12.162], [6.509, 6.842, 10.886], [8.388, 0.967, 12.064], [2.565, 7.752, 11.592], [10.45, 5.137, 9.781], [6.342, 1.71, 7.842], [2.511, 9.424, 8.665], [1.383, 8.343, 6.155], [1.815, 1.524, 13.523], [2.467, 2.821, 7.602], [5.47, 8.047, 7.535], [5.261, 2.635, 7.026], [8.95, 5.447, 13.488], [9.355, 0.16, 6.792], [1.267, 4.969, 6.806], [10.402, 2.577, 6.716], [9.43, 6.233, 9.192], [3.481, 10.419, 6.007], [10.253, 1.352, 8.966], [1.641, 10.261, 9.802], [5.498, 6.542, 9.638], [2.72, 5.62, 6.485], [7.67, 2.146, 14.881], [9.757, 4.596, 11.126], [5.909, 1.816, 9.44], [5.842, 8.044, 11.754], [1.604, 2.734, 12.514], [7.583, 8.795, 6.206], [6.082, 9.27, 6.671], [6.298, 1.892, 10.993], [5.784, 9.519, 12.376], [9.233, 7.715, 9.735], [2.229, 6.995, 5.721], [9.707, 0.335, 11.358], [9.071, 9.065, 6.863], [2.196, 9.582, 5.436], [2.229, 5.098, 15.875], [1.453, 8.596, 7.761], [3.56, 4.339, 5.819], [7.833, 7.701, 10.489], [3.37, 10.364, 7.647], [10.476, 8.044, 10.746], [4.518, 7.212, 8.544], [3.714, 2.834, 6.506], [4.012, 3.048, 14.823], [0.685, 6.253, 12.638], [2.121, 0.208, 14.363], [10.205, 4.941, 12.632], [0.389, 3.604, 13.193], [0.467, 0.827, 10.314], [5.323, 2.531, 12.035], [3.457, 1.497, 5.576], [0.596, 9.562, 21.359], [4.1, 1.788, 21.567], [10.381, 8.958, 17.497], [9.371, 0.527, 19.498], [5.768, 0.498, 19.308], [7.599, 0.316, 22.948], [5.793, 3.172, 19.719], [7.594, 9.562, 21.36], [4.824, 3.771, 17.338], [5.784, 5.768, 19.539], [2.436, 3.144, 19.425], [5.846, 6.723, 23.378], [7.582, 4.664, 19.304], [4.098, 0.314, 22.946], [9.375, 2.087, 17.865], [7.635, 9.898, 19.224], [2.496, 7.267, 17.98], [2.347, 8.153, 21.843], [9.348, 2.906, 21.863], [9.345, 4.28, 23.332], [2.348, 1.466, 23.383], [9.182, 7.192, 18.047], [5.847, 8.153, 21.843], [0.532, 9.995, 19.242], [6.059, 2.066, 17.974], [4.177, 4.948, 15.809], [5.857, 7.238, 18.055], [4.136, 4.58, 19.229], [4.161, 9.837, 19.319], [7.596, 5.573, 22.958], [4.096, 5.573, 22.957], [5.857, 8.468, 19.742], [9.346, 6.722, 23.378], [5.846, 9.527, 23.31], [7.519, 8.526, 17.733], [2.345, 4.28, 23.332], [5.848, 2.905, 21.864], [2.472, 0.409, 19.531], [7.182, 6.82, 14.166], [0.774, 1.195, 17.938], [0.596, 5.572, 22.956], [4.057, 6.025, 17.704], [4.095, 4.313, 21.378], [0.598, 0.316, 22.946], [3.934, 1.382, 17.414], [9.625, 6.134, 16.035], [4.045, 7.693, 13.757], [0.596, 4.314, 21.376], [5.847, 4.281, 23.332], [7.597, 4.315, 21.377], [2.186, 8.433, 19.593], [0.597, 1.791, 21.568], [9.35, 9.525, 23.311], [2.346, 6.722, 23.376], [3.622, 0.242, 14.91], [4.097, 7.036, 21.561], [0.596, 7.036, 21.56], [9.347, 8.152, 21.843], [2.417, 5.678, 19.519], [9.431, 3.229, 19.708], [2.349, 2.905, 21.863], [9.348, 1.465, 23.385], [7.597, 7.036, 21.56], [7.599, 1.791, 21.569], [7.29, 3.504, 14.113], [9.32, 5.777, 19.531], [0.58, 4.693, 19.324], [5.85, 1.465, 23.385], [2.348, 9.528, 23.311], [10.706, 3.83, 17.491], [9.336, 8.461, 19.704], [4.092, 9.561, 21.358], [5.661, 7.712, 14.459], [4.425, 1.562, 15.642], [0.956, 0.021, 15.458], [7.516, 6.054, 17.775], [0.478, 8.88, 15.802], [7.68, 0.844, 17.808], [5.153, 5.04, 13.853], [5.343, 6.93, 15.962], [2.402, 1.719, 18.364], [6.236, 1.659, 15.698], [0.65, 6.306, 17.933], [6.984, 5.094, 13.421], [1.875, 7.904, 16.147], [0.579, 5.217, 16.454], [4.166, 8.588, 17.802], [7.619, 3.356, 17.842], [9.713, 8.405, 14.694], [8.918, 2.158, 15.873], [8.943, 6.853, 14.605], [1.963, 9.396, 13.406], [4.392, 3.565, 13.144]]}, "run_times": ["melt and quench of 2 cells with the learned potential PET-MAD, 64 runs (165 atoms): 2,256 to 6,742 s each on 4 vCPUs (AMD EPYC, Intel Xeon).", "r²SCAN relaxation, 128 runs (165 atoms): 96 to 715 s each on 16 vCPUs (AMD EPYC, Intel Xeon).", "HSE06 single point, 4 runs (165 atoms): 383 to 537 s each on 16 vCPUs (AMD EPYC)."]}